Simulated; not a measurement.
{"formula": "Sc3RhIn3Sn2", "space_group": "P-62m", "property": "relaxed structure and formation energy", "method": {"name": "r²SCAN", "program": "dft", "known_error": "On alloys and other crystals with few anions or none in our tests, it missed measured formation enthalpies by 0.05 eV per atom and volumes by 1.5% on average. Its competing phases and elements may have used any of our builds. Put on one zero, their energies agreed within 0.13 meV per atom in nine of ten, but about one magnetic run in fifty ended in another state."}, "notes": ["A learned potential took the relaxation's first steps, and DFT finished it. No distortion of lower symmetry was looked for, except any that an order of spins or orbitals brings, so the crystal may be unstable against one.", "The values with spin–orbit coupling rest on a further run, with no atom moved. All the others leave it out.", "The hull is built from a list of measured and predicted phases of these elements, in the same method. Most of those were relaxed by a learned potential and then loosely by DFT, which in a few left the potential's cell as it was.", "In our tests the cohesive energies of 22 transition metals missed by 0.4 eV per atom on average, and a compound carries its elements' errors in proportion.", "The states at the Fermi level are averaged over about 0.1 eV.", "Our list of phases has no other structure of this formula, so none was compared.", "r²SCAN puts grey tin, the reference for Sn, about 0.1 eV per atom too far below white tin, the metal (against the real difference in Mehl et al., arXiv:2010.07168). So a metal's formation energy can be about 0.1 eV too high for each Sn atom, as our fit to measured intermetallics also finds, with a wide scatter. That changes its energy above the hull only where elemental Sn is a competing phase."], "values": {"formation_energy_eV_per_atom": -0.601, "energy_above_hull_meV_per_atom": 30, "cohesive_energy_eV_per_atom": 4.07, "band_gap_eV": 0.0, "states_at_fermi_level_per_eV_per_atom": 0.33, "unenhanced_sommerfeld_coefficient_mJ_per_K2_per_mol_of_atoms": 0.79, "density_g_per_cm3": 6.9, "volume_Å3_per_atom": 21.91, "magnetic_order": "none", "formation_energy_with_spin_orbit_eV_per_atom": -0.604, "band_gap_with_spin_orbit_eV": 0.0, "states_at_fermi_level_with_spin_orbit_per_eV_per_atom": 0.33, "dimensions_of_bonding": 3, "is_polar": false, "nearest_neighbours_Å": {"Rh–In": 2.74, "Sc–Rh": 2.84, "In–Sn": 2.86}, "neighbours": {"Sc": "1 Rh at 2.84 Å, 4 Sn at 3.10 Å and 6 In (4 at 3.26 and 2 at 3.46 Å)", "Rh": "6 In at 2.74 Å and 3 Sc at 2.84 Å", "In": "2 Rh at 2.74 Å, 2 Sn at 2.86 Å, 2 In at 3.05 Å and 6 Sc (4 at 3.26 and 2 at 3.46 Å) [distorted cuboctahedron]", "Sn": "3 In at 2.86 Å and 6 Sc at 3.10 Å"}, "shortest_distances_of_other_pairs_Å": {"Sc–Sc": 3.95}, "lowest_mixture_of_other_formulas": [{"formula": "ScIn3", "space_group": "Pm-3m", "share_of_atoms": 0.444, "formation_energy_eV_per_atom": -0.396, "structure_is_from": "the Materials Project"}, {"formula": "ScRhSn", "space_group": "P-62m", "share_of_atoms": 0.333, "formation_energy_eV_per_atom": -0.903, "structure_is_by_analogy": true}, {"formula": "ScSn", "space_group": "I4_1/amd", "share_of_atoms": 0.222, "formation_energy_eV_per_atom": -0.695, "structure_is_by_analogy": true}], "energy_above_that_mixture_meV_per_atom": 30}, "structure": {"cell": {"a": 7.359, "c": 4.205}, "sites": [["Sc", "3f", 0.3866, 0, 0], ["Rh", "1a", 0, 0, 0], ["In", "3g", 0.7603, 0, 0.5], ["Sn", "2d", "1/3", "2/3", 0.5]], "relaxed_in": "r²SCAN", "before_relaxation": {"source": "a calculated one from the Alexandria database", "space_group": "P-62m", "cell": {"a": 7.415, "c": 4.197}, "sites": [["Sc", "3f", 0.3876, 0, 0], ["Rh", "1a", 0, 0, 0], ["In", "3g", 0.7589, 0, 0.5], ["Sn", "2d", "1/3", "2/3", 0.5]]}}, "notes_on_the_results": {"notes": ["The formation energy is relative to hcp Sc (ferromagnetic in r²SCAN, unlike the real metal; the moments lower that metal by about 40 meV per Sc atom), fcc Rh, tetragonal In and grey Sn.", "No lower state came from starting with parallel spins."]}, "run_times": {"relaxation_and_ground_state": ["The learned potential PET-MAD, first guess at the structure, which DFT may not use (9 atoms): 14 s on 4 vCPUs (AMD EPYC).", "r²SCAN single point, 5 runs (9 atoms): from 7 s (225 k-points, light settings) to 25 s (588 k-points) on 4 vCPUs, summing to 85 s.", "r²SCAN relaxation (9 atoms, 225 k-points, 5 steps): 18 s on 4 vCPUs (AMD EPYC).", "r²SCAN single point with band energies (9 atoms, 270 k-points, bands at 120 k-points): 12 s on 16 vCPUs (AMD EPYC).", "r²SCAN single point with density of states (9 atoms, 112 k-points, 896-point k-mesh for the density of states): 15 s on 4 vCPUs (AMD EPYC).", "r²SCAN+SOC single point with density of states (9 atoms, 112 k-points, 896-point k-mesh for the density of states): 20 s on 16 vCPUs (AMD EPYC).", "Together these used 17 vCPU-minutes."]}}